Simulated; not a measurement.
{"formula": "Ga2SeS2", "space_group": "I4_1md", "property": "large polarons", "method": {"name": "r²SCAN+rVV10, by Fröhlich's model and Feynman's solution of it, from the band masses, the Born charges and the vibrations at Γ, with the response to a field in r²SCAN", "program": "dft", "known_error": "In our tests on six simple semiconductors and halides, the electrons' coupling lay within 20% of the value that follows from measurements in five (listed by Devreese, arXiv:cond-mat/0004497) and was half of it in CuCl (whose measured phonon we took from memory), and holes, edges of d or f bands and compounds of Pb, Bi or Po weren't tested."}, "notes": ["Spin–orbit coupling is left out. Where an edge is made of the levels of Se, other than s levels, it can change that carrier's mass severalfold, and the other values change with the mass.", "Masses are in electron masses, at the polar phonons' energy from each band edge, and α is the Fröhlich coupling. The model leaves out short-range forces, which can trap a carrier whatever its α.", "Here k is in the reciprocal vectors of the cell that is given.", "The remaining notes are on the crystal's structure and ground state.", "The gap in r²SCAN+rVV10 is typically 20 to 30% too narrow, by our tests."], "caution": "Some of these results are doubtful; see the notes after them.", "structure": {"cell": {"a": 6.854, "c": 10.354}, "sites": [["Ga", "8b", 0, 0.2292, 0], ["Se", "4a", 0, 0, 0.6108], ["S", "8b", 0, 0.252, 0.2198]], "relaxed_in": "r²SCAN+rVV10", "starting_structure": "a calculated one from the Open Quantum Materials Database"}, "values": {"electron_frohlich_coupling": null, "electron_polaron_binding_meV": null, "electron_polaron_mass_m_e": null, "hole_frohlich_coupling": 1.52, "hole_polaron_binding_meV": 53, "hole_polaron_mass_m_e": 2.1, "mean_longitudinal_polar_phonon_meV": 34}, "ground_state": {"method": "r²SCAN+rVV10", "program": "dft", "energy_above_hull_meV_per_atom": 9, "magnetic_order": "none"}, "notes_on_the_results": {"notes": ["ε∞ is 5.10 and ε₀ is 7.63, and 1/ε∞ − 1/ε₀, as a mean over directions, is 0.0648. The longitudinal polar modes that screen most lie between 15 and 47 meV. One mean stands for them only roughly.", "Electrons, at the zone-boundary point k = (0.5, 0, 0.5): the conductivity mass is 0.48, and α uses ⟨√m⟩² = 0.48. Summed over the polar modes, α is 0.93, and with a mean phonon of 34 meV the length √(ħ/2mω) is 15.3 Å. The polaron is bound by 31.9 meV, and its mass is 0.57. None of these numbers for the electrons counts as a value, since in r²SCAN+rVV10 another valley at Γ, or a flat stretch of the band, lies within 0.05 eV of their edge, and the model leaves that out.", "Holes, at Γ: the conductivity mass is 1.6, and α uses ⟨√m⟩² = 1.3, over 2 bands. Summed over the polar modes, α is 1.52, and with a mean phonon of 34 meV the length √(ħ/2mω) is 9.3 Å. The polaron is bound by 52.5 meV, and its mass is 2.1. With the band's anisotropy, the coupling is taken to add to the polaron's mass as α = 1.69 would in a round band. The bands' mixing, which is left out, would make the polaron heavier. By direction and band, the masses run from about 0.27 to 4.0 or more, so one mass stands for them only roughly."]}, "run_times": {"this_property": ["r²SCAN+rVV10 finite-difference Γ-point phonons with their ground state (10 atoms, 75 k-points): 51 s on 16 vCPUs (AMD EPYC).", "r²SCAN DFPT permittivity and Born charges with their ground state (10 atoms, 75 k-points, further k-points of its own for the field's response): 14 s on 16 vCPUs (AMD EPYC).", "r²SCAN+rVV10 single point with band energies (10 atoms, 75 k-points, bands at 105 k-points): 11 s on 16 vCPUs (AMD EPYC).", "r²SCAN+rVV10 single point with band energies, 3 runs (10 atoms, 75 k-points): from 7 s (bands at 3 k-points) to 20 s (bands at 49 k-points) on 4 vCPUs (AMD EPYC), summing to 34 s.", "Together these used 23 vCPU-minutes."]}}